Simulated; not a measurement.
{"formula": "K3LaTh2Te6", "space_group": "C2/m", "property": "plasma frequency and Fermi velocity", "method": {"name": "r²SCAN+rVV10", "program": "The DFT code and BoltzTraP2 26.3.1", "known_error": "In our tests on 28 metals, its plasma frequencies missed the measured ones by 13% in the median and were mostly too high, most of all in the magnets Fe and FeSn, at 1.7 and 2.6 times the measured."}, "notes": ["BoltzTraP2 interpolated the bands from 398 irreducible k-points. The sums over the Fermi surface are at 300 K, without spin–orbit coupling. The plasma frequency is Drude's, unscreened. All electrons are taken to have one mean free path λ, which isn't calculated. Correlations that make electrons heavier are left out."], "structure": {"cell": {"a": 7.834, "b": 13.576, "c": 8.648, "beta": 107.59}, "sites": [["K", "2a", 0, 0, 0], ["K", "4g", 0, 0.3362, 0], ["La", "2d", 0, 0.5, 0.5], ["Th", "4h", 0, 0.1672, 0.5], ["Te", "4i", 0.2333, 0, 0.723], ["Te", "8j", 0.2453, 0.3297, 0.7244]], "relaxed_in": "r²SCAN+rVV10", "starting_structure": "a calculated one from the Alexandria database"}, "values": {"plasma_frequency_eV": 2.15, "rms_fermi_velocity_1e5_m_per_s": 3.34, "resistivity_times_mean_free_path_1e-16_ohm_m2": 36.5, "lowest_plasma_frequency_eV": 1.21, "highest_plasma_frequency_eV": 2.51, "resistivity_times_mean_free_path_along_best_axis_1e-16_ohm_m2": 26.9, "resistivity_times_mean_free_path_along_worst_axis_1e-16_ohm_m2": 111}, "ground_state": {"method": "r²SCAN+rVV10", "program": "dft", "energy_above_hull_meV_per_atom": 34, "magnetic_order": "none"}, "notes_on_the_results": {"notes": ["The plasma frequency is 2.51 eV along b, 2.47 at 2° from a and 1.21 at 2° from the normal to the ab plane, with a root mean square of 2.15. On their own k-mesh, these sums have 0.58 states per eV and atom at the Fermi level.", "The resistivity times λ is 26.9 × 10⁻¹⁶ Ω m² along b, 27.7 along a and 111 normal to the ab plane, with a harmonic mean of 36.5."]}, "run_times": {"this_property": ["r²SCAN+rVV10 single point with band energies, 5 runs (12 atoms, 108 k-points): from 20 s (bands at 55 k-points) to 59 s (bands at 320 k-points) on 16 vCPUs, summing to 3.0 min.", "BoltzTraP2, band interpolation and Boltzmann transport, 3 runs (12 atoms, 5 bands): from 2 s (55 irreducible k-points) to 3 s (398 irreducible k-points) on 4 vCPUs (Intel Xeon), summing to 7 s.", "Together these used 49 vCPU-minutes."]}}